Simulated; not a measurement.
{"formula": "GaAlO2", "space_group": "R-3m", "property": "lattice thermal conductivity", "of": {"temperature_K": 600}, "method": {"name": "the phonons' Boltzmann equation with three-phonon, four-phonon and isotope scattering but none by electrons, and wave-like tunnelling between branches, on forces from r²SCAN", "program": "The DFT code, phono3py 4.13 and FourPhonon 1.3, with our own scripts for the force constants", "known_error": "In our test of r²SCAN near 300 K on 44 crystals that are bonded in three dimensions, it lay typically 13% above single crystals' measured values and 50% above polycrystals', and one in ten was off by a factor of 2. None of those was a metal or a magnet, or held hydrogen."}, "notes": ["The crystal is taken as perfectly ordered, and any mixing of its elements on one kind of site, as in a solid solution, would usually lower the conductivity, and greatly if their masses differ widely.", "The conductivity is a mean over directions, for the perfect lattice as it is at 0 K, whether or not that survives to this temperature.", "The force constants were fitted to the forces in 108 randomly displaced supercells, without the long-range forces of Born charges, which need a gap.", "In r²SCAN the crystal has no gap, or one of under 0.1 eV. Heat that electrons carry, which is most of a good metal's, is left out, and so is their scattering of phonons. In our test, InAs, InSb and black phosphorus, whose calculated gaps are under 0.1 eV, came within 13% of their measured conductivities. Cu, TiC and θ-TaN came within 15% of the lattice's part in published calculations that have that scattering, but W was 4 times as high. Al was about 2 to 3.5 times as high as published even without it. TiN, HfN, TaC and NbC, which were checked for their high values, were 4 to 9 times as high as published lattice parts.", "The strongest bonds set the cubic forces' share, which says little of a loosely held atom.", "The carriers' medians are weighted by the heat that each mode carries, and that of the free path needn't be the product of the other two. These medians follow whichever modes still carry the heat, so more scattering can raise them.", "The carriers' speed along a direction is only its part that way, and the figures that name no direction are of the mean.", "Branches are counted from the lowest at each wavevector.", "The phonons' mesh has 3,969 wavevectors, and a listed mode's share of the heat is that of all its equivalent wavevectors together. The modes nearest Γ also stand for the longer waves that the mesh misses, so their shares, and those of the lowest frequencies, depend on the mesh. The four-phonon rates are sampled at random, so the lifetime and share of a mode that is scattered mostly that way can be far off.", "Tunnelling between branches is in the conductivity, and is left out of the shares of the heat and of the medians.", "The grains' walls are taken to scatter every phonon. The values by axis within one grain have the bulk crystal's tunnelling.", "The heat capacity and the diffusivity too are the vibrations' alone.", "The supercells' electrons are smeared by 0.2 eV, which weakens any anomaly that comes from the Fermi surface.", "Wavevectors q are in the reciprocal axes of the conventional cell."], "caution": "Some of these results are doubtful; see the notes after them.", "structure": {"cell": {"a": 2.801, "c": 18.183}, "sites": [["Ga", "3a", 0, 0, 0], ["Al", "3b", 0, 0, 0.5], ["O", "6c", 0, 0, 0.1128]], "relaxed_in": "r²SCAN", "starting_structure": "a calculated one from the Alexandria database"}, "values": {"conductivity_W_per_m_K": 16, "conductivity_by_axis_W_per_m_K": {"a": 20, "b": 20, "c": 8.8}, "isotopically_pure_conductivity_W_per_m_K": 16, "conductivity_in_100_nm_grains_W_per_m_K": 12, "conductivity_by_axis_within_one_100_nm_grain_W_per_m_K": {"a": 16, "b": 16, "c": 4.0}, "frequency_below_which_heat_is_carried_in_100_nm_grains_cm-1": {"50%": 268, "90%": 515}, "percent_of_heat_by_the_lowest_three_branches_in_100_nm_grains": 24, "lattice_thermal_diffusivity_mm2_per_s": 4.5, "isochoric_heat_capacity_MJ_per_m3_K": 3.66, "heat_carriers": {"median_free_path_nm": 14, "median_speed_km_per_s": 4.9, "median_lifetime_ps": 2.5, "percent_of_heat_capacity_that_carries_half_the_heat": 3.4}, "heat_carriers_along_the_best_direction": {"median_speed_km_per_s": 4.0, "median_lifetime_ps": 2.3, "percent_of_heat_capacity_that_carries_half_the_heat": 2.5}, "heat_carriers_along_the_worst_direction": {"median_speed_km_per_s": 4.1, "median_lifetime_ps": 17, "percent_of_heat_capacity_that_carries_half_the_heat": 0.04}, "frequency_below_which_heat_is_carried_cm-1": {"50%": 220, "90%": 468}, "percent_of_heat_by_frequency_cm-1": {"0 to 100": 28, "100 to 200": 19, "200 to 300": 16, "300 to 400": 19, "400 to 500": 9, "500 to 600": 6, "over 600": 3}, "percent_of_heat_by_branch": {"1": 12, "2": 12, "3": 12, "4": 13, "5": 25, "6": 14, "7 to 12": 11}, "modes_that_carry_the_most_heat": [{"branch": 1, "at": "q = (1/21, 0, 0)", "equivalent_wavevectors": 6, "frequency_cm-1": 29, "speed_km_per_s": 4.3, "lifetime_ps": 130, "percent_of_heat": 4.4}, {"branch": 2, "at": "q = (0, 0, 1/3)", "equivalent_wavevectors": 2, "frequency_cm-1": 26, "speed_km_per_s": 4.1, "lifetime_ps": 260, "percent_of_heat": 2.6}, {"branch": 1, "at": "q = (0, 0, 1/3)", "equivalent_wavevectors": 2, "frequency_cm-1": 26, "speed_km_per_s": 4.1, "lifetime_ps": 260, "percent_of_heat": 2.6}, {"branch": 3, "at": "q = (0, 0, 1/3)", "equivalent_wavevectors": 2, "frequency_cm-1": 58, "speed_km_per_s": 9.5, "lifetime_ps": 34, "percent_of_heat": 1.8}, {"branch": 3, "at": "q = (1/21, 0, 1/3)", "equivalent_wavevectors": 6, "frequency_cm-1": 68, "speed_km_per_s": 7.5, "lifetime_ps": 17, "percent_of_heat": 1.4}, {"branch": 2, "at": "q = (1/21, 0, 0)", "equivalent_wavevectors": 6, "frequency_cm-1": 32, "speed_km_per_s": 4.5, "lifetime_ps": 39, "percent_of_heat": 1.4}, {"branch": 3, "at": "q = (0, 1/21, 1/3)", "equivalent_wavevectors": 6, "frequency_cm-1": 67, "speed_km_per_s": 7.6, "lifetime_ps": 14, "percent_of_heat": 1.2}, {"branch": 1, "at": "q = (0, 1/21, 1/3)", "equivalent_wavevectors": 6, "frequency_cm-1": 41, "speed_km_per_s": 4.2, "lifetime_ps": 44, "percent_of_heat": 1.1}], "heat_capacity_weighted_anharmonic_linewidth_percent_of_frequency": 2.7, "cubic_forces_at_classical_thermal_displacements_percent_of_harmonic": 18, "four_phonon_percent_of_heat_carrying_phonons_scattering": 22, "tunnelling_percent_of_conductivity": 2}, "ground_state": {"method": "r²SCAN", "program": "dft", "energy_above_hull_meV_per_atom": 97, "magnetic_order": "none"}, "notes_on_the_results": {"notes": ["These force constants put the top of the spectrum at 736 cm⁻¹, where frozen waves give 822, so the fit is doubtful.", "The conductivity would be 46% higher without four-phonon scattering, and 1% lower in the relaxation-time approximation. The rise without four-phonon scattering is more than those collisions' share suggests, partly since it rests on modes with little other scattering, which are sampled coarsely.", "Our own correction for the longest sound waves, which phono3py's mesh samples poorly, gives 8% of the conductivity.", "By the fitted force constants, the lowest optical mode at Γ is 119 cm⁻¹, moving the atoms mostly perpendicular to c, with 46% of its kinetic energy on Ga, 28% on Al and 27% on O; and the lowest mode of the waves that double the cell, at q = (0, 0, 3/2), is 79 cm⁻¹, moving the atoms mostly perpendicular to c, with 100% of its kinetic energy on Ga.", "A separate calculation of its harmonic spectrum, by frozen waves, found no imaginary mode at its own wavevectors.", "The remaining notes are on the crystal's structure and ground state.", "The ground state's bands, in r²SCAN, touch or overlap only slightly, and that functional can close a real gap."]}, "run_times": {"this_property": ["Drawing of randomly displaced supercells: 1 s on 4 vCPUs (Intel Xeon).", "r²SCAN single point, 94 runs: from 9 s (20 atoms, 80 k-points) to 70 s (24 atoms, 60 k-points) on 4 vCPUs, summing to 41 min.", "r²SCAN single point, 17 runs: from 5 s (20 atoms, 80 k-points) to 38 s (32 atoms, 60 k-points) on 16 vCPUs, summing to 2.8 min.", "r²SCAN single point (32 atoms, 140 k-points): 3 s on one H100 GPU.", "phono3py and FourPhonon, phonon Boltzmann transport with three-phonon scattering and randomly sampled four-phonon processes, after a fit of force constants to given forces (4 atoms, 3,969 three-phonon q-points): 5.3 min on 16 vCPUs (AMD EPYC).", "Together these used 4.9 vCPU-hours and 3 s of an H100."]}}